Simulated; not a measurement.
{"formula": "Y3Ni4Ga4", "space_group": "Immm", "property": "Bader charges", "method": {"name": "r²SCAN, with Bader's analysis of the density", "program": "our DFT code", "known_error": "In our tests on over 100 crystals, our DFT code's and VASP's mean charges of an element differed by 0.01 e in the median, and by about 0.3 e at most, in perchlorates, where our DFT code's match a calculation with all the electrons."}, "notes": ["Sites are numbered by element in the order of the structure's list, and are given only where an element's atoms differ by 0.05 e or more.", "A Bader charge is not an oxidation state: in a salt it's usually smaller, and in an alloy it also counts how the atoms share the space.", "Our own script averages the atoms' charges, and gives any maximum of the density on a bond between two like atoms of a non-metal or metalloid to those atoms.", "Electrons between the atoms, as in an electride, count as an atom's unless the density has a maximum there."], "caution": "The crystal's structure or ground state is in some doubt; see the notes after the results.", "values": {"mean_charges_e": {"Y": 1.71, "Ni": -0.93, "Ga": -0.35}, "charges_of_unlike_sites_e": {"Ga1": -0.08, "Ga2": -0.63}, "mean_basin_volumes_Å3": {"Y": 15.6, "Ni": 18.3, "Ga": 18.2}}, "structure": {"cell": {"a": 3.854, "b": 4.068, "c": 24.615}, "sites": [["Y", "2a", 0, 0, 0], ["Y", "4j", 0.5, 0, 0.3517], ["Ni", "4i", 0, 0, 0.4524], ["Ni", "4j", 0.5, 0, 0.1934], ["Ga", "4i", 0, 0, 0.2513], ["Ga", "4j", 0.5, 0, 0.0975]], "relaxed_in": "r²SCAN", "starting_structure": "a calculated one from the Alexandria database"}, "ground_state": {"method": "r²SCAN", "program": "our DFT code", "energy_above_hull_meV_per_atom": 57, "magnetic_order": "none"}, "notes_on_the_results": {"notes": ["The remaining notes are on the crystal's structure and ground state.", "Another structure of this formula, one from Alexandria in space group Immm too but with its atoms arranged differently, lies 13 meV per atom below the crystal."]}, "run_times": {"this_property": ["Our DFT code, r²SCAN single point with Bader charges (11 atoms, 560 k-points): 10 s on 16 vCPUs (AMD EPYC)."]}}